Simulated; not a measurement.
{"formula": "CrFe3Pt12", "space_group": "P4/mmm", "property": "Bader charges", "method": {"name": "r²SCAN, with Bader's analysis of the density", "program": "our DFT code", "known_error": "In our tests on over 100 crystals, our DFT code's and VASP's mean charges of an element differed by 0.01 e in the median, and by about 0.3 e at most, in perchlorates, where our DFT code's match a calculation with all the electrons."}, "notes": ["Sites are numbered by element in the order of the structure's list, and are given only where an element's atoms differ by 0.05 e or more.", "A Bader charge is not an oxidation state: in a salt it's usually smaller, and in an alloy it also counts how the atoms share the space.", "Our own script averages the atoms' charges, and gives any maximum of the density on a bond between two like atoms of a non-metal or metalloid to those atoms.", "Electrons between the atoms, as in an electride, count as an atom's unless the density has a maximum there.", "The values leave out spin–orbit coupling.", "The remaining notes are on the crystal's structure and ground state.", "r²SCAN can give a metal moments that are too large, or that the real one lacks, and can choose the wrong order."], "values": {"mean_charges_e": {"Cr": 1.17, "Fe": 1.05, "Pt": -0.36}, "charges_of_unlike_sites_e": {"Pt1": -0.41, "Pt2": -0.35, "Pt3": -0.33, "Pt4": -0.37, "Pt5": -0.35}, "mean_basin_volumes_Å3": {"Cr": 9.5, "Fe": 9.5, "Pt": 16.4}}, "structure": {"cell": {"a": 3.896, "c": 15.493}, "sites": [["Cr", "1a", 0, 0, 0], ["Fe", "1b", 0, 0, 0.5], ["Fe", "2g", 0, 0, 0.2505], ["Pt", "1c", 0.5, 0.5, 0], ["Pt", "1d", 0.5, 0.5, 0.5], ["Pt", "2h", 0.5, 0.5, 0.2508], ["Pt", "4i", 0, 0.5, 0.1271], ["Pt", "4i", 0, 0.5, 0.3754]], "relaxed_in": "r²SCAN", "starting_structure": "a calculated one from the Alexandria database"}, "ground_state": {"method": "r²SCAN", "program": "our DFT code", "energy_above_hull_meV_per_atom": 0, "magnetic_order": "antiferromagnetic"}, "run_times": {"this_property": ["Our DFT code, r²SCAN single point with Bader charges (32 atoms, 324 k-points, spin-polarised): 5.9 min on 16 vCPUs (Intel Xeon)."]}}